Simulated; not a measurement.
{"material": "amorphous Ge₃₅Ga₇Se₅₈", "nominal_atomic_percent": {"Ga": 7.0, "Ge": 35.0, "Se": 58.0}, "how_its_cells_were_made": "A learned potential (a NEP) cooled 6 melts of about 100 atoms (starting temperature 1200 K) at 0.7 K/ps, under 0.3 GPa, and another, PET-MAD, annealed them. VASP, in r²SCAN+rVV10 without spin, then relaxed each glass's atoms and volume at 0 K. The melts were cooled under a load, which was chosen to bring six trial glasses near their measured densities. So fast a quench leaves more disorder than a real glass has, and the composition may really crystallise or unmix.", "cell": "Number 3 of 6. One cell's values scatter about the glass's.", "atoms_in_the_cell": {"Ga": 6, "Ge": 35, "Se": 58}, "structure": {"method": "A learned potential's quench, last relaxed in r²SCAN+rVV10 by our DFT code.", "cubic_cell_side_angstrom": 14.024, "positions_angstrom": {"Ga": [[10.62, 6.81, 6.16], [3.59, 10.65, 13.57], [6.53, 10.36, 4.8], [10.68, 0.95, 3.71], [3.3, 5.47, 6.88], [5.53, 4.67, 2.02]], "Ge": [[1.95, 4.67, 3.06], [1.21, 8.19, 6.95], [11.15, 13.17, 11.22], [4.87, 13.57, 4.02], [2.29, 1.47, 2.59], [11.08, 7.65, 12.65], [3.02, 10.56, 4.84], [2.98, 9.36, 10.49], [9.66, 2.93, 6.35], [9.92, 10.17, 6.09], [13.98, 5.99, 7.17], [6.6, 6.36, 13.33], [5.25, 13.36, 12.17], [9.75, 9.56, 3.76], [5.76, 5.44, 9.96], [9.12, 10.5, 9.29], [3.23, 13.88, 9.8], [12.23, 1.47, 13.86], [5.89, 3.17, 12.48], [13.2, 4.86, 0.62], [0.68, 9.55, 12.92], [10.65, 5.66, 9.62], [12.18, 6.82, 3.27], [3.23, 7.27, 13.67], [12.2, 9.85, 12.66], [11.93, 13.7, 6.98], [7.22, 2.22, 4.13], [0.93, 11.66, 7.71], [9.85, 12.58, 6.5], [2.18, 0.58, 6.58], [10.61, 10.39, 0.47], [8.87, 12.69, 12.21], [11.61, 0.61, 9.26], [10.95, 3.31, 10.57], [6.81, 6.84, 7.15]], "Se": [[6.35, 7.65, 9.43], [0.88, 13.39, 9.35], [12.86, 6.48, 9.23], [7.54, 1.62, 6.38], [9.32, 13.08, 4.26], [12.41, 5.26, 5.52], [12.99, 13.55, 12.68], [0.79, 6.27, 1.67], [9.56, 7.33, 10.87], [0.93, 9.41, 4.87], [12.19, 0.4, 1.95], [4.65, 8.97, 4.46], [3.37, 7.74, 7.75], [6.04, 12.53, 5.75], [0.14, 2.88, 13.76], [13.05, 2.42, 9.89], [8.55, 12.79, 8.5], [11.32, 4.91, 1.97], [9.52, 8.22, 0.33], [9.15, 5.57, 7.68], [3.95, 1.28, 8.1], [3.72, 1.51, 4.77], [3.17, 11.86, 6.9], [1.9, 11.34, 11.93], [11.77, 10.94, 10.53], [10.28, 2.45, 12.79], [3.03, 6.14, 4.54], [0.59, 2.92, 3.71], [6.31, 0.66, 2.49], [12.03, 1.63, 5.67], [9.62, 7.1, 3.98], [7.48, 4.02, 10.73], [9.27, 12.34, 0.5], [11.51, 8.79, 7.11], [4.86, 12.14, 10.14], [1.42, 4.22, 7.64], [12.58, 5.79, 12.54], [4.77, 8.88, 12.43], [11.71, 10.26, 2.58], [4.33, 5.25, 11.88], [7.88, 10.72, 11.41], [5.33, 6.99, 1.37], [5.16, 12.28, 0.22], [3.13, 12.18, 3.07], [9.6, 1.93, 9.07], [3.4, 0.86, 11.95], [9.34, 2.9, 3.33], [0.42, 9.61, 8.74], [5.34, 4.48, 7.8], [7.25, 4.12, 0.38], [1.99, 9.45, 0.95], [6.14, 4.32, 4.27], [7.7, 9.5, 6.78], [7.33, 0.52, 12.13], [13.43, 12.16, 5.98], [3.38, 3.58, 1.44], [1.32, 7.72, 11.56], [7.71, 10.06, 2.74]]}}, "density": {"method": "The volume that VASP's r²SCAN+rVV10 gave after the learned potential's quench.", "known_error": "It was about 4% under the measured density in 32 chalcogenide glasses and films.", "g_per_cm3": 4.54}, "thermal_conductivity": {"method": "Calculated by the harmonic theory of Allen and Feldman, in r²SCAN+rVV10 without spin, by our plane-wave PAW DFT code. That relaxed the cell's atoms again at its volume, to 0.003 eV/Å, and found its force constants by perturbation theory, at 420 eV and Γ. They were interpolated to 4×4×4 wavevectors, with the long-ranged forces of the Born charges. A mode's diffusivity sums its couplings to the others by the heat flux, and we gave that sum's delta function a Gaussian's standard deviation of 0.42 meV, which is four spacings of the lower half of the modes. The modes have Bose–Einstein statistics, and the structure is frozen at every temperature. Anharmonicity, the long free paths of sound waves, any electrons' heat and a film's interfaces are left out.", "known_error": "It usually reads low, and it failed its check on changes. For about 35 chalcogenide glasses and films at room temperature, it gave a median of about 0.75 of the measured value, and 0.6 to 1.15 for eight in ten. Most bulk selenides read about 0.7, as did Ge₂Sb₂Te₅, the best-measured film, while one laboratory's films and two Te-rich glasses mostly read high. It followed the changes among bulk Ge–Ga–Se glasses, but among like tellurides it did worse than assuming none. Other temperatures are unchecked, and many such glasses soften or crystallise below 600 K.", "at_300_k_w_per_m_k": 0.188, "along_x_y_and_z_at_300_k_w_per_m_k": [0.176, 0.188, 0.199], "by_temperature_w_per_m_k": {"100 K": 0.163, "150 K": 0.176, "200 K": 0.183, "250 K": 0.186, "300 K": 0.188, "400 K": 0.19, "500 K": 0.19, "600 K": 0.191}}, "dielectric_response": {"method": "Perturbation theory in r²SCAN+rVV10 by our DFT code, on one shifted k-point, with the ions' part from the harmonic modes at Γ. One soft mode can dominate that part in a cell.", "known_error": "These weren't checked against measurements, and defect levels in a quenched cell's gap can inflate them. In 99 chalcogenide cells the electronic constant was a median 6% above that of a method in VASP, and the static one 9%. In this cell, the program warned that the k-points may be too few for this response.", "electronic_dielectric_constant": 7.92, "static_dielectric_constant": 13.5, "mean_born_charges_e": {"Ga": 2.46, "Ge": 2.21, "Se": -1.59}}, "run_times": ["r²SCAN+rVV10 relaxation, perturbation theory with a field and Allen–Feldman sums in our DFT code (99 atoms): 2,843 s on 16 vCPUs (AMD EPYC)."]}